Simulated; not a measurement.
{"material": "amorphous Al₅₈B₂₃Si₁₉ oxide", "nominal_atomic_percent": {"Al": 22.35, "B": 8.86, "O": 61.46, "Si": 7.32}, "how_its_cells_were_made": "The learned potential PET-MAD-S 1.6 cooled 6 melts of about 101 atoms (starting temperature 3600 to 4000 K) at 100 to 110 K/ps, with its pressure corrected to DFT's, to 45% of their starting temperature, and then to 300 K in a few ps. VASP, in r²SCAN+rVV10 without spin, then relaxed each glass's atoms and volume at 0 K. Springs kept the hot anions from pairing. So fast a quench leaves more disorder than a real glass has, and the composition may really crystallise or unmix.", "cell": "Number 5 of 6. One cell's values scatter about the glass's.", "atoms_in_the_cell": {"Al": 21, "B": 9, "O": 59, "Si": 7}, "structure": {"method": "A learned potential's quench, last relaxed in r²SCAN+rVV10 by our DFT code.", "cubic_cell_side_angstrom": 10.339, "positions_angstrom": {"Al": [[3.24, 6.43, 7.24], [0.27, 2.97, 7.86], [3.22, 3.53, 9.13], [5.5, 2.79, 7.52], [0.19, 1.13, 5.17], [4.31, 2.53, 4.29], [9.14, 9.51, 2.85], [6.1, 4.52, 10.12], [4.22, 9.86, 3.2], [4.4, 9.63, 0.16], [7.06, 6.91, 9.92], [0.91, 9.65, 0.22], [8.1, 4.76, 7.79], [9.67, 10.21, 7.8], [6.79, 0.97, 4.02], [5.92, 4.56, 4.74], [6.96, 8.21, 4.3], [0.24, 5.8, 6.37], [7.76, 1.64, 8.39], [6.33, 9.78, 8.48], [1.26, 2.5, 0.43]], "B": [[2.02, 5.98, 9.74], [0.47, 7.68, 8.56], [1.25, 9.7, 2.96], [4.89, 7.0, 3.65], [3.64, 1.81, 1.51], [6.36, 2.88, 2.23], [8.75, 5.07, 4.27], [8.43, 2.81, 4.98], [4.83, 6.88, 1.21]], "O": [[8.56, 10.08, 1.32], [7.73, 1.86, 10.13], [8.33, 5.27, 2.98], [7.31, 3.24, 7.75], [6.22, 10.07, 0.06], [4.59, 9.41, 8.66], [2.79, 5.43, 8.71], [10.34, 6.25, 1.69], [9.76, 5.7, 4.87], [0.01, 7.17, 7.42], [3.02, 1.67, 5.13], [2.58, 9.53, 9.87], [6.0, 3.19, 3.5], [2.61, 7.99, 7.6], [6.01, 1.15, 7.96], [8.0, 7.18, 0.96], [6.62, 8.41, 6.03], [7.51, 6.03, 6.8], [4.95, 6.44, 7.08], [2.53, 0.23, 7.37], [4.99, 3.79, 9.02], [3.67, 6.97, 4.44], [10.2, 10.16, 6.2], [9.85, 4.5, 7.42], [2.26, 5.46, 0.64], [9.55, 1.66, 8.15], [5.08, 0.75, 4.11], [3.59, 2.49, 2.62], [8.02, 10.12, 8.26], [6.09, 6.37, 4.35], [4.1, 0.46, 1.5], [3.99, 4.43, 4.42], [1.39, 3.28, 9.16], [3.13, 2.37, 0.31], [1.1, 6.97, 9.57], [8.68, 7.79, 3.32], [0.65, 9.02, 1.89], [4.38, 8.12, 0.97], [7.55, 5.28, 9.4], [5.5, 6.2, 0.16], [6.69, 7.89, 8.53], [7.62, 1.78, 5.28], [1.12, 2.25, 6.51], [0.17, 9.02, 8.96], [6.25, 3.66, 1.21], [7.91, 4.14, 4.96], [0.63, 0.96, 0.37], [5.32, 8.44, 3.49], [0.69, 3.64, 1.59], [2.51, 9.64, 3.35], [2.08, 5.68, 5.98], [9.73, 2.62, 4.67], [4.76, 6.29, 2.4], [1.79, 5.36, 3.31], [3.53, 2.61, 7.61], [6.86, 1.53, 2.19], [5.4, 3.26, 5.85], [0.23, 0.1, 3.63], [7.67, 9.84, 3.87]], "Si": [[3.02, 9.36, 8.28], [8.85, 6.61, 2.19], [7.4, 0.68, 0.78], [2.64, 1.68, 6.65], [1.16, 5.14, 1.85], [2.88, 5.58, 4.45], [6.4, 7.16, 7.01]]}}, "density": {"method": "The volume that VASP's r²SCAN+rVV10 gave after the learned potential's quench.", "known_error": "It was 4% from the measured density (root mean square) in 45 oxide glasses and dense films.", "g_per_cm3": 2.71}, "thermal_conductivity": {"method": "Calculated by the harmonic theory of Allen and Feldman, in r²SCAN+rVV10 without spin, by our plane-wave PAW DFT code. That relaxed the cell's atoms again at its volume, to 0.003 eV/Å, and found its force constants by perturbation theory, at 500 eV and Γ. They were interpolated to 4×4×4 wavevectors, with the long-ranged forces of the Born charges. A mode's diffusivity sums its couplings to the others by the heat flux, and we gave that sum's delta function a Gaussian's standard deviation of 1.7 meV, which is four spacings of the lower half of the modes. The modes have Bose–Einstein statistics, and the structure is frozen at every temperature. Anharmonicity, the long free paths of sound waves, any electrons' heat and a film's interfaces are left out.", "known_error": "It usually reads low, and it failed its check on films. For about 55 bulk oxide glasses at room temperature, it gave a median 0.8 of the measured value, and 0.65 to 1.1 for eight in ten. About a quarter of those were measured as diffusivities, which we multiplied by our own heat capacities. For 19 oxide and nitride films the median was 0.8 too, but that range was 0.5 to 1.6, and it predicted the changes between one laboratory's films no better than assuming none. In–Zn and In–Ga–Zn oxides read 0.45 to 0.75, and no oxide of Hf or Zr could be checked. Other temperatures are nearly unchecked, and the cold values can be much lower still, as Si₃N₄'s was at 100 K.", "at_300_k_w_per_m_k": 1.07, "along_x_y_and_z_at_300_k_w_per_m_k": [1.04, 1.04, 1.13], "by_temperature_w_per_m_k": {"100 K": 0.462, "150 K": 0.689, "200 K": 0.856, "250 K": 0.979, "300 K": 1.07, "400 K": 1.19, "500 K": 1.26, "600 K": 1.31}}, "dielectric_response": {"method": "Perturbation theory in r²SCAN+rVV10 by our DFT code, on a shifted 2×2×2 mesh, with the ions' part from the harmonic modes at Γ. One soft mode can dominate that part in a cell.", "known_error": "These weren't themselves checked against measurements. In 356 oxide cells both constants were a median 2% above those of a method in VASP, whose static constant erred by about 25% against measured oxides. That one was 1.6 to 1.8 times too high for five of nine films with much La or Zr, and only 0.4 to 0.6 of the four highest measured constants, those of Nb₂O₅, SrTa₂O₆, LaLuO₃ and a bismuth borate.", "electronic_dielectric_constant": 2.55, "static_dielectric_constant": 6.03, "mean_born_charges_e": {"Al": 2.79, "B": 2.19, "O": -1.71, "Si": 3.21}}, "run_times": ["r²SCAN+rVV10 relaxation, perturbation theory with a field and Allen–Feldman sums in our DFT code (96 atoms): 378 s on 16 vCPUs (AMD EPYC)."]}